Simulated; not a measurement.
{"formula": "NiFeCl5", "space_group": "C2/c", "property": "relaxed structure and formation energy", "method": {"name": "r²SCAN+U+rVV10 (U = 2.4 eV on Ni and 2.5 eV on Fe)", "program": "dft", "known_error": "On oxides and halides with a U in our tests, it missed measured formation enthalpies by 0.03 eV per atom and volumes by 2% on average. Its competing phases and elements may have used any of our builds. Put on one zero, their energies agreed within 0.13 meV per atom in nine of ten, but about one magnetic run in fifty ended in another state."}, "notes": ["A learned potential took the relaxation's first steps, and DFT finished it. No distortion of lower symmetry was looked for, except any that an order of spins or orbitals brings, so the crystal may be unstable against one.", "The hull is built from a list of measured and predicted phases of these elements, in the same method. Most of those were relaxed by a learned potential and then loosely by DFT, which in a few left the potential's cell as it was.", "The energies of the metals with a U, and of O₂, F₂ and Cl₂, each have a shift that is fitted to measured formation enthalpies.", "A label such as Cl1 counts that element's sites, in the structure's order.", "The formation energy is relative to Ni's fitted energy, Fe's fitted energy and Cl₂'s fitted energy.", "Our list of phases has no other structure of this formula, so none was compared.", "In our tests on five chlorides and bromides, the gap in r²SCAN with a U was up to 1.5 eV too narrow.", "r²SCAN+U+rVV10 can choose the wrong magnetic order, or give one to a crystal that really has none."], "structure": {"cell": {"a": 7.41, "b": 11.166, "c": 8.621, "beta": 111.45}, "sites": [["Ni", "4a", 0, 0, 0], ["Fe", "4e", 0, 0.2941, 0.25], ["Cl", "4e", 0, 0.9163, 0.25], ["Cl", "8f", 0.1658, 0.1804, 0.1391], ["Cl", "8f", 0.1799, 0.4139, 0.4538]], "relaxed_in": "r²SCAN+U+rVV10 (U = 2.4 eV on Ni and 2.5 eV on Fe)", "before_relaxation": {"source": "a calculated one from the Alexandria database", "space_group": "C2/c", "cell": {"a": 7.978, "b": 10.964, "c": 8.678, "beta": 112.68}, "sites": [["Ni", "4a", 0, 0, 0], ["Fe", "4e", 0, 0.3035, 0.25], ["Cl", "4e", 0, 0.919, 0.25], ["Cl", "8f", 0.139, 0.187, 0.127], ["Cl", "8f", 0.1933, 0.4237, 0.4442]]}}, "values": {"formation_energy_eV_per_atom": -0.955, "energy_above_hull_meV_per_atom": 92, "band_gap_eV": 1.68, "gap_is_direct": false, "least_direct_gap_eV": 1.78, "density_g_per_cm3": 2.92, "volume_Å3_per_atom": 23.71, "magnetic_order": "ferrimagnetic", "kind_of_order_is_decided_in_this_method": true, "net_moment_μB_per_formula_unit": 3.0, "dimensions_of_bonding": 3, "is_polar": false, "nearest_neighbours_Å": {"Fe–Cl": 2.21, "Ni–Cl": 2.35}, "neighbours": {"Ni": "6 Cl (2 at 2.35, 2 at 2.43 and 2 at 2.45 Å) [NiCl₆ octahedron]", "Fe": "4 Cl (2 at 2.21 and 2 at 2.22 Å) [FeCl₄ tetrahedron, angles 106 to 115°]", "Cl1": "2 Ni at 2.35 Å (133° apart)", "Cl2": "1 Fe at 2.21 Å and 1 Ni at 2.43 Å (Fe–Cl–Ni 115°)", "Cl3": "1 Fe at 2.22 Å and 1 Ni at 2.45 Å (Fe–Cl–Ni 129°)"}, "shortest_distances_of_other_pairs_Å": {"Ni–Fe": 3.93}, "lowest_mixture_of_other_formulas": [{"formula": "FeCl3", "space_group": "R-3", "share_of_atoms": 0.571, "formation_energy_eV_per_atom": -1.054, "structure_is_from": "the Materials Project"}, {"formula": "NiCl2", "space_group": "R-3m", "share_of_atoms": 0.429, "formation_energy_eV_per_atom": -1.039, "structure_is_from": "the Materials Project"}], "energy_above_that_mixture_meV_per_atom": 92}, "notes_on_the_results": {"notes": ["Through its 6 Cl, Ni shares corners with 2 Ni (Ni–Cl–Ni 133°) and 4 Fe. Through its 4 Cl, Fe shares corners with 4 Ni.", "Occupations of the d shells' natural orbitals, out of 1 for each spin, with U = 2.5 eV on Fe and 2.4 eV on Ni: Ni, majority 1.00 × 3, 0.99 × 2 and minority 1.00 × 3, 0.20, 0.15; Fe, majority 1.00 × 3, 0.99 × 2 and minority 0.25, 0.24, 0.23, 0.14, 0.12.", "The band gap is indirect, from the zone-boundary point k = (0.5, 0.5, 0) to the zone-boundary point k = (0, 1, 0). Both edges of the gap belong to the minority spin. The least direct gap within one spin lies at the zone-boundary point k = (0, 1, 0). Here k is in the reciprocal axes of the conventional cell."]}, "run_times": {"relaxation_and_ground_state": ["The learned potential PET-OMat, first guess at the structure, which DFT may not use (14 atoms): 12 s on 4 vCPUs (AMD EPYC).", "r²SCAN+U+rVV10 single point, 7 runs (14 atoms, spin-polarised): from 26 s (32 k-points, light settings) to 47 s (36 k-points) on 4 vCPUs (Intel Xeon), summing to 4.0 min.", "r²SCAN+U+rVV10 single point, 24 runs (spin-polarised): from 5 s (28 atoms, 16 k-points, light settings) to 31 s (14 atoms, 100 k-points, light settings) on 16 vCPUs, summing to 6.4 min.", "r²SCAN+U+rVV10 relaxation, 8 runs (14 atoms, spin-polarised): from 10 s (30 k-points, 2 steps) to 43 s (30 k-points, 9 steps) on 16 vCPUs (Intel Xeon), summing to 2.7 min.", "r²SCAN+U+rVV10 single point (14 atoms, 32 k-points, light settings): 47 s on 4 vCPUs (Intel Xeon).", "r²SCAN+U+rVV10 single point with band energies, 2 runs (14 atoms, 120 k-points, spin-polarised): 15 s (bands at 18 k-points) and 42 s (bands at 76 k-points) on 16 vCPUs (Intel Xeon).", "Together these used 3.0 vCPU-hours."]}}